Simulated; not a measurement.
{"formula": "Mg8V5O16", "space_group": "P1", "property": "band gap", "method": {"name": "HSE06, without phonons or spin–orbit coupling", "program": "dft", "known_error": "In our tests on seven magnetic oxides of Ti or V, HSE06's gap was 0.9 to 2.2 eV wider than the measured one."}, "notes": ["Whether the gap is direct is judged in the zone of the magnetic cell, which is twice as large as the crystal's primitive cell and folds its bands.", "HSE06 can hold up moments and open a false gap in a compound that is really a metal, as many with one d electron or a mixed valence are.", "The remaining notes are on the crystal's structure and ground state.", "r²SCAN+U can choose the wrong magnetic order, or give one to a crystal that really has none."], "caution": "The crystal's structure or ground state is in some doubt; see the notes after the results.", "structure": {"cell": {"a": 5.954, "b": 5.962, "c": 10.108, "alpha": 73.96, "beta": 73.41, "gamma": 60.03}, "sites": [["Mg", "1a", 0, 0, 0], ["Mg", "1a", 0.0044, 0.4961, -0.0018], ["Mg", "1a", 0.2471, 0.2569, 0.2537], ["Mg", "1a", 0.3092, 0.3134, 0.5718], ["Mg", "1a", 0.4988, 0.5007, 1.0001], ["Mg", "1a", 0.5026, 0.9949, 0.0019], ["Mg", "1a", 0.6827, 0.6863, 0.4312], ["Mg", "1a", 0.7477, 0.7479, 0.747], ["V", "1a", -0.0041, 0.0006, 0.4975], ["V", "1a", 0.2422, 0.7433, 0.2563], ["V", "1a", 0.2612, 0.7476, 0.7459], ["V", "1a", 0.7363, 0.2589, 0.2487], ["V", "1a", 0.7473, 0.2571, 0.7514], ["O", "1a", 0.103, 0.1146, 0.6259], ["O", "1a", 0.128, 0.1206, 0.1256], ["O", "1a", 0.1118, 0.6636, 0.6261], ["O", "1a", 0.1408, 0.6276, 0.1256], ["O", "1a", 0.3324, 0.8933, 0.3754], ["O", "1a", 0.3762, 0.8554, 0.8775], ["O", "1a", 0.3895, 0.3712, 0.8752], ["O", "1a", 0.3649, 0.4, 0.3653], ["O", "1a", 0.6105, 0.6247, 0.6363], ["O", "1a", 0.622, 0.613, 0.127], ["O", "1a", 0.6201, 0.143, 0.1251], ["O", "1a", 0.6634, 0.1128, 0.6239], ["O", "1a", 0.8606, 0.3747, 0.8752], ["O", "1a", 0.8803, 0.8682, 0.8767], ["O", "1a", 0.8808, 0.3408, 0.3732], ["O", "1a", 0.8709, 0.9022, 0.3731]], "relaxed_in": "r²SCAN+U (U = 1 eV on V)", "starting_structure": "a calculated one from the Materials Project"}, "values": {"band_gap_eV": 1.98, "gap_type": "direct", "least_direct_gap_eV": 1.98, "sizes_of_the_largest_moments_within_atomic_spheres_μB": {"V": 1.51}}, "ground_state": {"method": "r²SCAN+U", "program": "dft", "energy_above_hull_meV_per_atom": 44, "band_gap_eV": 0.73, "magnetic_order": "antiferromagnetic", "kind_of_order_is_decided_in_this_method": false}, "notes_on_the_results": {"notes": ["The remaining notes are on the crystal's structure and ground state.", "The magnetic order is undecided, since the lowest states are too close to rank with confidence."]}, "run_times": {"this_property": ["HSE06 single point with band energies (58 atoms, 12 k-points, bands at 3 k-points, spin-polarised): 3.8 min on 32 vCPUs (AMD EPYC)."]}}